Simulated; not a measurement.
{"what": "Modifying a surface, as before an etch: added HF, on α-cristobalite SiO₂(101) with 4.9 F per nm²", "coverage": "4 HF molecules in the cell, which is 2.5 per nm², or 1 for each (1×1) cell of the unreconstructed face", "series": "The coverage changes, through 1, 2, 4, 6 and 8 in the cell.", "method": "Plane-wave PAW DFT in our DFT code, with a smooth cutoff centred on 570 eV, a Γ-centred 2×2 mesh, a dipole correction, and Gaussian smearing of 0.02 eV, extrapolated to zero. Slabs and gases were relaxed in r²SCAN+rVV10. RPBE, rev-vdW-DF2 and HSE06 are single points on the r²SCAN+rVV10 structures and lattice, and of those only rev-vdW-DF2 has dispersion. The cell keeps the untreated lattice, so a modified layer can be strained. Energies have no zero-point, thermal or spin–orbit terms, and none is a barrier. Each slab's energy had a search for lower electronic states, spin-polarised ones included (a lighter one in HSE06). Each gas is the lowest of a few shapes, in each functional's own lowest spin, which needn't be the measured ground state.", "starting_surface": "F₈H₈O₅₆Si₃₂, over 163.2 Å². The slab was cut from the bulk crystal, with two sheets of tetrahedra. Its lowest layers are held at the bulk's places, and their cut bonds are capped with H. Its top was annealed with the learned potential PET-MAD-S 1.6, and r²SCAN+rVV10 then chose among several forms.", "search": "Basin hopping with short anneals, on the learned potentials PET-MAD-XS and PET-MAD-S (1.6), which have no spin, tried 8,962 structures, with the added atoms on the surface, in its bonds and beneath it. From the lowest, 200 more were tried on another learned potential. The surface's own atoms could move, but none was added or lost. A structure didn't count if a molecule had come off (but for a hydride that hydrogen bonds hold), if two like added atoms had bonded, if one lay among the held atoms, or if it stood over 6 Å above the starting top. DFT calculated 18 of them and relaxed 5, with PET-MAD-S choosing the optimiser's steps. The lowest in this cell needn't be the real surface's form, nor one that it can reach.", "known_errors": "This surface's values haven't been checked against measurements. On elemental metals, r²SCAN+rVV10 overbound 14 measured adatoms by a mean 12% of their bonds (0.41 eV), and RPBE erred by 5%. Against nine measured enthalpies of reactions among main-group gases, the bare electronic energies were off by a mean 2% (0.16 eV) in r²SCAN+rVV10, 8% in RPBE, 5% in rev-vdW-DF2 and 2% in HSE06. Against four of tungsten's fluorides, which also lack spin–orbit coupling, r²SCAN+rVV10 overbound by a mean 7% (0.9 eV). Removal energies haven't been checked against measurements, and aren't etch rates. They can jump by several eV between coverages, with how well the hole heals. Of about 1,600 whose remaining atoms another calculation also reached, a fifth were over 10% lower with the rest in its lowest known form. RPBE's removal energies can be far below the others'. In one test each on Si, TiN and HfO₂, relaxing the slabs in RPBE at its own volume raised them by 1, 5 and 19% (up to 0.65 eV), which closed under a fifth of that difference. A second search, twice as hard and from another seed, ended over 0.05 eV a cell above or below the first in 3 of 78 plain overlayers, and in 33 of 76 rebuilt layers. Those 33 differed by a median 3% of the mean reaction energy (0.04 eV), and four by over 10%. On the same structures and one k-point, VASP differed from our DFT code by a mean 0.7% in both 173 reaction energies (0.01 eV) and 100 removal energies (0.03 eV). Lower structures can still have been missed. A rebuilt layer's shift of levels depends on the structure that its search ended in, which all the methods share. In 76 such layers a second search moved it by a mean 22% (0.24 eV) in r²SCAN+rVV10, and by up to 2 eV, with a change of sign. It moved 78 plain overlayers' shifts by a mean 4%, and seven of those by 0.05 to 0.5 eV.", "lowest_structure_in_r²SCAN+rVV10": "Back bonds broken in the cell: 8. Added atoms that lie beneath a neighbour, other than H on N, O or a halogen: 0. Atoms other than H, N, O, S and halogens that lie over 1.2 Å from the starting places that they best match: 8 Si (up to 2.3 Å; 4 lifted by over 1.5 Å, and at most 2.1). With so many moved, another matching of the atoms could give far fewer broken and new bonds. Still whole: 0 of the 4 HF. New bonds among the surface's own atoms: 4 Si–O.", "reaction_energies_eV (negative is downhill)": [{"reaction": "HF(g) → HF(surface, split or whole)", "mean_from_the_starting_surface": {"r²SCAN+rVV10": -0.61, "RPBE": -0.11, "rev-vdW-DF2": -0.48, "HSE06": -0.33}, "methods_on_its_sign": "they agree", "mean_from_2_to_4_in_the_cell": {"r²SCAN+rVV10": -0.71, "RPBE": -0.06, "rev-vdW-DF2": -0.56, "HSE06": -0.34}}], "taking_off_an_atom": {"about": "The energy to take one atom of the surface into the gas, alone or with ligands from within 5 Å. PET-MAD-S ranked up to 12 unlike atoms that have enough within that reach, mostly with only their own and the nearest others, and DFT relaxed what the easiest of those left behind. That had no further search, so each value is an upper bound on its reaction's energy in this cell. A lone atom was taken from a modified site. Bonds and moves are net changes, since a like atom can drop into the hole. Only these products were tried.", "from_this_surface": [{"leaves_as": "SiF₄(g)", "its_unpaired_electrons_in_r²SCAN+rVV10": 0, "energy_eV": {"r²SCAN+rVV10": 5.87, "RPBE": 4.19, "rev-vdW-DF2": 5.2, "HSE06": 5.32}, "methods_on_the_sign": "they agree", "bonds_cut": {"Si–O": 2, "Si–F": 2}, "net_bonds_gained_by_the_rest": {"Si–O": 1}, "its_ligands": "It had 2 of its 4 ligands, and took 2 from other atoms.", "atoms_tried": 3, "largest_move_of_the_rest_Å": 2.92}, {"leaves_as": "H₂O(g)", "its_unpaired_electrons_in_r²SCAN+rVV10": 0, "energy_eV": {"r²SCAN+rVV10": 4.3, "RPBE": 3.17, "rev-vdW-DF2": 3.99, "HSE06": 3.85}, "methods_on_the_sign": "they agree", "bonds_cut": {"O–H": 1, "Si–O": 1}, "net_bonds_gained_by_the_rest": {"Si–F": 1}, "its_ligands": "It had 1 of its 2 ligands, and took 1 from other atoms.", "atoms_tried": 3, "largest_move_of_the_rest_Å": 4.13}]}, "the_modified_layer": {"about": "All in r²SCAN+rVV10, as means over each group. For the surface's own atoms, two numbers are the values before and after the modification. Bonds are judged by distance. A back bond joins two of the starting surface's atoms, other than H and terminal groups, and counts as broken once it's 25% longer or another atom has gone into it. ICOHP (more negative for a stronger covalent bond, and not a bond energy) and the bond order ICOBI come from our DFT code's own, still provisional projection, and compare only between bonds of the same elements. Bader's charges are left out where their basins are in doubt. Löwdin's depend on the projection, and show only trends.", "added_atoms": [{"atoms": "4 F, bonded to 1 Si", "height_over_those_Å": 0.89, "Bader_charge_e": -0.86, "Löwdin_charge_e": -0.47, "F–Si": {"length_Å": 1.567, "ICOHP_eV": -9.2, "ICOBI": 0.69}}, {"atoms": "4 H, bonded to 1 O", "height_over_those_Å": -0.29, "Bader_charge_e": 0.64, "Löwdin_charge_e": 0.41, "H–O": {"length_Å": 0.966, "ICOHP_eV": -9.53, "ICOBI": 0.77}}], "lowest_and_highest_added_atom_over_the_starting_top_Å": [-4.03, 0.54], "mean_distance_to_the_nearest_like_added_atom_Å": {"H": 4.89, "F": 4.89}, "the_surface's_atoms": [{"atoms": "4 O, bonded to 1 H of the added atoms", "rise_Å": -1.75, "Bader_charge_e": [-1.68, -1.47], "change_of_Löwdin_charge_e": 0.07, "back_bonds_an_atom": {"before": 2.0, "kept": 1.0, "broken": 1.0}, "kept_back_bonds": {"to": "Si", "length_Å": [1.607, 1.609], "ICOHP_eV": [-9.18, -9.41], "ICOBI": [0.767, 0.817]}}, {"atoms": "4 lifted Si, bonded to 1 F of the added atoms", "rise_Å": 2.06, "Bader_charge_e": [3.36, 3.39], "change_of_Löwdin_charge_e": 0.15, "back_bonds_an_atom": {"before": 4.0, "kept": 2.0, "broken": 2.0}, "kept_back_bonds": {"to": "O", "length_Å": [1.611, 1.604], "ICOHP_eV": [-9.11, -9.19], "ICOBI": [0.758, 0.766]}}], "broken_back_bonds_in_the_cell": 8}, "levels_eV": {"about": "The edges are the highest filled and lowest empty levels on the mesh, from the vacuum over the top face. The whole slab's are often states of its untreated back, so the upper half's take only levels with a third or more of their weight above about the starting slab's middle, and can jump by 1 eV or more as a level crosses that share. They are a thin slab's, which may be surface states, and aren't the bulk's ionisation energy or electron affinity.", "edges": {"r²SCAN+rVV10": {"before": {"whole_slab": [-9.39, -2.32], "upper_half": [-9.39, -2.32]}, "after": {"whole_slab": [-9.34, -2.38], "upper_half": [-9.34, -2.38]}}, "HSE06": {"before": {"whole_slab": [-10.29, -2.06], "upper_half": [-10.31, -2.06]}, "after": {"whole_slab": [-10.24, -2.09], "upper_half": [-10.24, -2.09]}}}, "rise_of_the_vacuum_level_over_the_held_atoms'_potential": {"r²SCAN+rVV10": 0.13, "RPBE": 0.12, "rev-vdW-DF2": 0.13, "HSE06": 0.12}}, "other_structures": {"others_that_r²SCAN+rVV10_relaxed_to_within_0.01_to_0.2_eV_a_cell": 0, "some_with_other_sites_or_bonds (which needn't be the next lowest)": [{"r²SCAN+rVV10_energy_above_this_one_eV_a_cell": 0.75, "added_atoms": "4 F bonded to 1 H; 4 H bonded to 1 F. Broken bonds of the surface's own: 0."}]}, "structure": {"about": "Relaxed in r²SCAN+rVV10, in Cartesian Å, and without its 8 deepest atoms.", "cell": [[12.857, 0.0, 0.0], [-2.052, 12.692, 0.0], [0.0, 0.0, 28.0]], "added": ["F 6.79 3.00 10.77", "F 8.46 12.52 10.77", "F -0.67 9.35 10.77", "F 3.06 6.17 10.77", "H 0.47 11.31 6.21", "H 11.65 1.79 6.21", "H 4.20 8.14 6.20", "H 7.92 4.96 6.20"], "others": ["F -0.78 11.88 10.82", "F 2.95 8.71 10.82", "F 10.40 2.37 10.82", "F 6.68 5.54 10.82", "Si 10.52 1.12 9.88", "Si -0.66 10.64 9.88", "Si 6.80 4.29 9.88", "Si 3.07 7.46 9.88", "O 0.75 10.69 9.11", "O 11.93 1.17 9.11", "O 8.20 4.34 9.11", "O 4.47 7.51 9.11", "O 9.23 1.09 8.92", "O 5.51 4.26 8.92", "O 10.91 10.61 8.92", "O 1.78 7.44 8.92", "O 2.60 12.37 8.23", "O 0.93 2.85 8.23", "O 6.33 9.20 8.23", "O 10.06 6.03 8.23", "F 2.97 9.85 8.05", "F 1.29 0.33 8.05", "F 6.69 6.68 8.05", "F 10.42 3.51 8.05", "Si 1.85 10.97 7.98", "Si 0.17 1.45 7.98", "Si 5.57 7.80 7.98", "Si 9.30 4.63 7.98", "O 6.79 1.27 7.91", "O -0.66 7.62 7.91", "O 8.47 10.79 7.91", "O 3.07 4.44 7.91", "Si 8.27 0.64 7.73", "Si 4.54 3.81 7.73", "Si 9.95 10.16 7.73", "Si 0.82 6.99 7.73", "O 6.04 11.73 7.69", "O 4.37 2.21 7.69", "O 9.77 8.56 7.69", "O 0.64 5.38 7.69", "Si 6.96 10.44 7.42", "Si 5.29 0.92 7.42", "Si 10.69 7.27 7.42", "Si 1.56 4.09 7.42", "O 1.26 10.83 6.49", "O 12.44 1.31 6.49", "O 4.98 7.66 6.49", "O 8.71 4.48 6.49", "O 8.93 1.13 6.34", "O 5.20 4.30 6.34", "O 10.61 10.65 6.34", "O 1.48 7.47 6.34", "O 5.30 0.62 5.83", "O 6.98 10.14 5.83", "O 10.70 6.97 5.83", "O 1.57 3.79 5.83", "O 10.44 2.62 4.87", "O 2.99 8.97 4.87", "O -0.74 12.14 4.87", "O 6.72 5.80 4.87", "Si 9.10 1.72 4.86", "Si 5.37 4.89 4.86", "Si 10.77 11.24 4.86", "Si 1.64 8.06 4.86", "O 9.48 12.10 4.41", "O 7.81 2.58 4.41", "O 0.35 8.92 4.41", "O 4.08 5.75 4.41", "Si 6.91 9.54 4.34", "Si 5.23 0.02 4.34", "Si 10.63 6.36 4.34", "Si 1.50 3.19 4.34", "O 4.06 11.36 4.29", "O 2.38 1.84 4.29", "O 7.79 8.19 4.29", "O 11.51 5.01 4.29", "O 5.40 9.16 3.90", "O 1.67 12.33 3.90", "O 9.13 5.99 3.90", "O 0.00 2.82 3.90", "Si 3.93 9.81 3.84", "Si 2.25 0.29 3.84", "Si 7.66 6.64 3.84", "Si 11.38 3.47 3.84", "O 9.27 0.52 3.77", "O 5.54 3.69 3.77", "O 10.94 10.04 3.77", "O 1.81 6.86 3.77", "Si 8.26 12.06 3.35", "Si 6.59 2.54 3.35", "Si -0.87 8.89 3.35", "Si 2.86 5.72 3.35", "O 7.54 10.62 3.33", "O 5.86 1.10 3.33", "O 11.26 7.45 3.33", "O 2.13 4.28 3.33"]}, "run_times": ["r²SCAN+rVV10 relaxation of the starting surface in our DFT code, with other functionals' single points (104 atoms): 578 s on 16 vCPUs (AMD EPYC).", "r²SCAN+rVV10 relaxations of a gas in our DFT code, with other functionals' single points, 3 runs (2 to 5 atoms): 69 to 1,851 s each on 8 vCPUs (AMD EPYC).", "relaxations with the treatment undone, on the learned potential PET-MAD-S (1.6): 88 s on 16 vCPUs (Intel Xeon).", "HSE06 single points in our DFT code, from r²SCAN+rVV10's states (104 atoms): 36 s on one H200.", "basin hopping on the learned potentials PET-MAD-XS and PET-MAD-S (1.6), 2 runs (112 atoms): 1,221 to 3,018 s each on 16 vCPUs (AMD EPYC).", "random changes to structures, with no calculation: 7 s on 4 vCPUs (Intel Xeon).", "relaxations with a learned potential, and not DFT (112 atoms): 41 s on one shared H100.", "r²SCAN+rVV10 relaxations of a coverage's candidates in our DFT code, with other functionals' single points (112 atoms): 2,103 s on 16 vCPUs (Intel Xeon).", "r²SCAN+rVV10 relaxations of the surfaces that products leave behind, in our DFT code, with other functionals' single points (109 atoms): 3,515 s on 16 vCPUs (Intel Xeon).", "HSE06 single points in our DFT code, from r²SCAN+rVV10's states (112 atoms): 3,007 s on 32 vCPUs (AMD EPYC 9755)."]}